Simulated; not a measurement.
{"formula": "LaYCu2O2Te2", "space_group": "P4mm", "property": "vacancy", "of": {"defect": "O vacancy", "charge": 0}, "method": {"name": "r²SCAN supercell, relaxed in a fixed cell", "program": "dft", "known_error": "In 25 pure metals the vacancy's energy was 0.3 eV from the measured one on average and up to 1.1 eV off, and O's in twelve oxides 0.8 eV and up to 1.9; no alloy or metallic compound was checked, and of magnetic compounds only two oxides, whose O vacancies were 0.3 and 0.9 eV too high."}, "notes": ["It is in a supercell of 64 atoms that repeats every 11.5 Å.", "In the compound the chemical potential of O is at most its element's, and wherever it is lower, the vacancy costs less by as much.", "Only the neutral defect was calculated, though in a crystal with a gap a charged one may cost less.", "The values leave out spin–orbit coupling.", "The remaining notes are on the crystal's structure and ground state.", "r²SCAN puts Cu's and Ag's filled d levels too high, so such a compound's gap is typically 0.6 to 1.1 eV too narrow, and can close.", "With spin–orbit coupling a gap in r²SCAN is usually too narrow, so it needn't be nearer the real one than the gap without."], "values": {"formation_energy_with_its_atom_put_in_its_element_eV": 6.62, "the_same_with_no_atom_moved_eV": 6.75, "element_as": "O₂ molecules", "change_of_net_moment_muB": 0.0}, "structure": {"cell": {"a": 4.079, "c": 9.401}, "sites": [["La", "1a", 0, 0, 0], ["Y", "1b", 0.5, 0.5, 0.24], ["Cu", "2c", 0.5, 0, 0.6211], ["O", "2c", 0.5, 0, 0.1323], ["Te", "1a", 0, 0, 0.4416], ["Te", "1b", 0.5, 0.5, 0.7997]], "relaxed_in": "r²SCAN", "starting_structure": "a calculated one from the Open Quantum Materials Database"}, "ground_state": {"method": "r²SCAN", "program": "dft", "energy_above_hull_meV_per_atom": 38, "magnetic_order": "none"}, "notes_on_the_results": {"notes": ["Relaxing moves the nearest atoms: 2 Y by 0.11 Å outwards; 2 La by 0.03 Å outwards.", "The crystal's gap in r²SCAN is 1.50 eV, and the vacancy leaves 2.0 electrons in it, about 0.6 eV above the valence band.", "A learned potential (PET-OMat) gave DFT its first guess, and found no other low minimum by pushing the atoms around this vacancy."]}, "run_times": {"this_property": ["The learned potential PET-OMat, relaxations of a supercell with a vacancy (63 atoms, 1 defect position): 29 s on 16 vCPUs (Intel Xeon).", "r²SCAN relaxation in a fixed cell, 2 runs (9 k-points): 34 s (64 atoms, 4 steps) and 42 s (63 atoms, 6 steps) on 16 vCPUs (AMD EPYC).", "r²SCAN single point, 5 runs: from 31 s (63 atoms, 9 k-points) to 73 s (63 atoms, 9 k-points, spin-polarised) on 16 vCPUs, summing to 4.1 min.", "r²SCAN single point, 2 runs (8 atoms): 8 s (72 k-points) and 11 s (128 k-points) on 4 vCPUs (AMD EPYC).", "Together these used 95 vCPU-minutes.", "Its runs, timed or not, include those on the perfect crystal, but not any shared ones behind its element's energy."]}}